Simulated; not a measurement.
{"formula": "Ni4Mo4O17(O2)", "space_group": "P1", "property": "spontaneous polarisation and its reversal", "method": {"name": "r²SCAN+U (U = 2.4 eV on Ni and 2.7 eV on Mo), with a search for a non-polar structure from which the Berry phase could be followed, at 0 K", "program": "The DFT code, with our own scripts for that search", "known_error": "The error of these figures isn't known, since our tests against measurement counted no such run."}, "notes": ["References were sought only in the cell of the crystal's magnetic order. An antipolar order that needs a larger cell wasn't tried, and could lie far lower, even below the crystal.", "The search can miss a real ferroelectric, as in our tests it did NaNO₂, which reverses by turning its groups.", "The remaining notes are on the crystal's structure and ground state.", "In our tests on oxides, the gap in r²SCAN with a U missed measured ones by 0.5 eV on average, and was about as often too wide as too narrow.", "r²SCAN+U can choose the wrong magnetic order, or give one to a crystal that really has none."], "caution": "Some of these results are doubtful; see the notes after them.", "values": {"spontaneous_polarisation_μC_per_cm2": null, "switching_barrier_upper_bound_meV_per_atom": null, "polar_well_depth_upper_bound_meV_per_atom": null, "ideal_switching_field_upper_bound_MV_per_cm": null}, "structure": {"cell": {"a": 6.813, "b": 6.866, "c": 9.24, "alpha": 76.84, "beta": 84.47, "gamma": 75.92}, "sites": [["Ni", "1a", 0, 0, 0], ["Ni", "1a", 0.0368, 0.1809, 0.2711], ["Ni", "1a", 0.3272, 0.4887, 0.6749], ["Ni", "1a", 0.3839, 0.667, 0.9422], ["Mo", "1a", 0.1929, 0.6354, 0.2873], ["Mo", "1a", 0.1983, 0.0296, 0.655], ["Mo", "1a", 0.4412, 0.1322, 0.0251], ["Mo", "1a", 0.9396, 0.5374, 0.9191], ["O", "1a", 0.0376, 0.4619, 0.296], ["O", "1a", 0.0313, 0.5244, 0.7381], ["O", "1a", 0.0538, 0.8998, 0.2223], ["O", "1a", 0.066, 0.7001, 0.9847], ["O", "1a", 0.1104, 0.0561, 0.4787], ["O", "1a", 0.2811, 0.6091, 0.4632], ["O", "1a", 0.3199, 0.9673, 0.9576], ["O", "1a", 0.3378, 0.1466, 0.2036], ["O", "1a", 0.3361, 0.7641, 0.7188], ["O", "1a", 0.3513, 0.2049, 0.6475], ["O", "1a", 0.3942, 0.3835, 0.9009], ["O", "1a", 0.4031, 0.5812, 0.1649], ["O", "1a", 0.6516, 0.4491, 0.6132], ["O", "1a", 0.6815, 0.6411, 0.9136], ["O", "1a", 0.7002, 0.03, 0.0348], ["O", "1a", 0.7064, 0.5857, 0.5243], ["O", "1a", 0.7717, 0.2132, 0.3097], ["O", "1a", 0.9898, 0.2836, 0.0397], ["O", "1a", 0.9869, 0.0832, 0.7767]], "relaxed_in": "r²SCAN+U (U = 2.4 eV on Ni and 2.7 eV on Mo)", "starting_structure": "a calculated one from the Alexandria database"}, "ground_state": {"method": "r²SCAN+U", "program": "dft", "energy_above_hull_meV_per_atom": 79, "magnetic_order": "antiferromagnetic"}, "notes_on_the_results": {"notes": ["This run failed a check, so its figures are only in these notes, as calculated, and aren't given as values. The non-polar structure that was found is so distant that, without a firm path to it, it says little of the polar well.", "No polarisation or barrier is given. The reference is a non-polar structure halfway to the reversed crystal, but its moments aren't the crystal's. Each atom is taken straight to a nearby place of its kind in the reversed copy, so routes on which a group turns far, and most on which layers slide, aren't tried.", "Relaxed with its symmetry held, the reference has space group P-1, and came out 37.2 meV per atom above the crystal.", "With its own axes and origin, it has a = 6.76 Å, b = 6.789 Å, c = 9.22 Å, alpha = 76.64°, beta = 84.95° and gamma = 81.27°, with Ni at 2i (0.3148, 0.6546, 0.0317), Ni at 2i (0.3858, 0.8334, 0.2953), Mo at 2i (0.2232, 0.1909, 0.9516), Mo at 2i (0.499, 0.3028, 0.3181), O at 1a (0, 0, 0), O at 2i (0.0158, 0.6559, 0.0649), O at 2i (0.0378, 0.4133, 0.5229), O at 2i (0.2974, 0.7351, 0.8086), O at 2i (0.3172, 0.9384, 0.0798), O at 2i (0.3205, 0.1843, 0.7722), O at 2i (0.3446, 0.1115, 0.3326), O at 2i (0.3635, 0.5583, 0.2536), O at 2i (0.369, 0.3531, 0.0146) and O at 2i (0.4074, 0.7139, 0.508).", "The search found only far references, which take a large shear, or a shift of over 1.2 Å for some atom or 0.56 Å as a root mean square. A real crystal may well not switch by so long a route.", "The remaining notes are on the crystal's structure and ground state.", "The crystal holds O₂ or O₃ units that are hardly reduced. They gain from oxygen's fitted energy without having reacted, so it looks more stable than it is."]}, "run_times": {"this_property": ["r²SCAN+U relaxation, 2 runs (54 atoms, spin-polarised): 1.8 min (60 k-points, 2 steps) and 4.7 min (36 k-points, 12 steps) on 16 vCPUs (AMD EPYC).", "r²SCAN+U single point with band energies, 3 runs (54 atoms, 60 k-points, spin-polarised): from 1.7 min (bands at 15 k-points) to 3.8 min (bands at 125 k-points) on 16 vCPUs (AMD EPYC), summing to 7.9 min.", "Together these used 3.8 vCPU-hours."]}}